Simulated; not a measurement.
{"formula": "YbAs", "space_group": "Fm-3m", "property": "relaxed structure and ground state", "method": {"name": "revPBE", "program": "dft", "in_general": "The crystal is relaxed with density functional theory in a plane-wave PAW code, using revPBE, a GGA functional, with spin. DFT starts from a learned potential's guess (PET-MAD or PET-OMat) where that lies near the starting structure, and from the starting structure too where the guess goes far. A few collinear magnetic orders are tried wherever a moment survives, and the relaxation keeps the starting symmetry unless such an order lowers it. All this is at 0 K, for perfectly ordered crystals, without zero-point energy, spin–orbit coupling, a Hubbard U or long-range dispersion forces."}, "notes": ["Yb's 4f electrons are in the valence. Functionals often place such levels poorly, and we haven't tested revPBE on them."], "structure": {"cell": {"a": 5.863}, "sites": [["Yb", "4a", 0, 0, 0], ["As", "4b", 0.5, 0.5, 0.5]], "relaxed_in": "revPBE", "starting_structure": "a measured one from the Crystallography Open Database", "before_relaxation": {"space_group": "Fm-3m", "cell": {"a": 5.698}, "sites": [["Yb", "4a", 0, 0, 0], ["As", "4b", 0.5, 0.5, 0.5]]}}, "values": {"volume_Å3_per_atom": 25.19, "density_g_per_cm3": 8.17, "formation_energy_eV_per_atom": -1.065, "band_gap_eV": 0.0, "magnetic_order": "none"}, "measured": ["Measured at an unlisted temperature: a = 5.698 Å (Wyckoff, Crystal Structures, volume 1, 1963; COD 9008770). The relaxed volume is 8.9% larger."], "notes_on_the_results": {"notes": ["Relaxed YbAs: space group Fm-3m, 2 atoms in the primitive cell, 25.19 Å³ per atom, 8.17 g/cm³", "Neighbours: Yb has 6 As at 2.93 Å [YbAs₆ octahedron]. As has 6 Yb at 2.93 Å.", "Formation energy: −1.065 eV per atom, from fcc Yb (space group Fm-3m) and grey As (space group R-3m).", "Magnetism: no moments. No lower state came from starting with parallel or opposed spins.", "Band gap (revPBE): none, so it is a metal. The density of states at the Fermi level, averaged over about 0.1 eV, is 1.65 per eV per atom."]}, "run_times": {"this_calculation": ["revPBE single point, 7 runs: from 1 s (2 atoms, 10×10×10 k-mesh, light settings) to 7 s (4 atoms, 500 k-points, spin-polarised, light settings) on 4 vCPUs (AMD EPYC), summing to 27 s.", "revPBE relaxation, 2 runs (2 atoms): 6 s (12×12×12 k-mesh, 5 steps) and 8 s (16×16×16 k-mesh, 3 steps) on 4 vCPUs (AMD EPYC).", "revPBE single point with band energies (2 atoms, 1,024 k-points, bands at 145 k-points): 3 s on 4 vCPUs (AMD EPYC).", "Together these used 2.9 vCPU-minutes."]}}